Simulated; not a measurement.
{"formula": "TaMoTe4", "space_group": "Pmn2_1", "property": "orbital make-up of the electronic states", "method": {"name": "r²SCAN+rVV10, with Löwdin's projections of the states", "program": "our DFT code", "known_error": "In our tests on 61 crystals, our DFT code and VASP agreed within 0.05 eV on a centre and 1 point on a share nine times in ten, but another choice of orbitals often changes a share by 10 to 60% of itself, and typically moves a centre by 0.1 eV, or by 0.3 for an early metal's d and 0.7 for a metal's p."}, "notes": ["Our DFT code projects the states on free atoms' orbitals, made orthogonal by Löwdin's method, and our own script averages over energy, so counts and shares are approximate.", "A shell's centre is the mean energy of the middle 80% of its filled states, over all its element's atoms, and its marks are the means around their 10% and 90% points. Its count includes its share of the bonds, so a formally empty shell has one too.", "Energies are from the Fermi level, and states are counted down to −17 eV. A shell may have gaps between its marks, so its centre is a mean and needn't be a level. Weight in a distant band can pull a mark far out, and the centre too.", "Densities of states are of both spins, and are converged to about 5%, except beside narrow peaks and in dips. Those at the Fermi level are averaged over about 0.1 eV, so beside a steep edge they take in its tail.", "The rest of the states lies in shells that aren't named, such as most elements' outer s, or in no orbital, as between the atoms. Most metals' empty p shells aren't projected on, so their neighbours' counts and shares take in part of that weight.", "These states are calculated without spin–orbit coupling, which would split Ta 5d and Te 5p."], "structure": {"cell": {"a": 3.545, "b": 6.506, "c": 13.557}, "sites": [["Ta", "2a", 0, 0.0644, 0], ["Mo", "2a", 0, 0.5756, 0.4866], ["Te", "2a", 0, 0.1884, 0.3906], ["Te", "2a", 0, 0.3279, 0.8417], ["Te", "2a", 0, 0.6673, 0.0964], ["Te", "2a", 0, 0.8332, 0.6469]], "relaxed_in": "r²SCAN+rVV10", "starting_structure": "a calculated one, made by putting other elements into a structure from the Materials Project or the Crystallography Open Database and relaxing it with the learned potential PET-OMat"}, "values": {"filled_shells": {"Ta 5d": {"electrons_per_atom": 4.1, "centre_eV": -2.36, "lower_mark_eV": null, "upper_mark_eV": -0.5}, "Mo 4d": {"electrons_per_atom": 5.4, "centre_eV": -2.27, "lower_mark_eV": -5.8, "upper_mark_eV": -0.6}, "Te 5s": {"electrons_per_atom": 1.8, "centre_eV": -11.3, "lower_mark_eV": -12.4, "upper_mark_eV": -7.2}, "Te 5p": {"electrons_per_atom": 4.1, "centre_eV": -3.0, "lower_mark_eV": -5.2, "upper_mark_eV": -0.9}}, "states_at_the_fermi_level_per_eV_per_atom": 0.38, "mean_states_per_eV_per_atom_in_ranges_from_the_fermi_level": {"−1.5 to 0 eV": 0.76, "−0.3 to 0 eV": 0.43, "0 to 0.3 eV": 0.33, "0 to 1.5 eV": 0.37}, "shares_at_the_fermi_level_percent": {"Te 5p": 43, "Mo 4d": 29, "Ta 5d": 24, "Te 5s": 2, "the rest": 2}, "states_at_the_fermi_level_per_eV_per_atom_of_its_element": {"Ta 5d": 0.55, "Mo 4d": 0.65, "Te 5s": 0.011, "Te 5p": 0.25}}, "ground_state": {"method": "r²SCAN+rVV10", "program": "our DFT code", "energy_above_hull_meV_per_atom": 6, "magnetic_order": "none"}, "notes_on_the_results": {"notes": ["Part of Ta 5d lies far down, among the s bands, which pull its lower mark down to −7.1 eV, so that isn't given as a value.", "Within 1.5 eV of the Fermi level the density of states, per eV and atom and averaged over about 0.1 eV, is highest (1.02) at −0.75 eV. Within 1.5 eV of the Fermi level it is lowest (0.17) at +0.45 eV."]}, "run_times": {"this_property": ["Our DFT code, r²SCAN+rVV10 single point with density of states (12 atoms, 180 k-points, 950-point k-mesh for the density of states): 73 s on 16 vCPUs (AMD EPYC)."]}}